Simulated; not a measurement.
{"formula": "YGa2Sn", "space_group": "P4/mmm", "property": "optical response and colour of a metal", "method": {"name": "r²SCAN", "program": "dft", "known_error": "In our tests on 21 metals, its reflectance near 633 nm missed the measured one by 4 percentage points in the median, but by 19 to 28 in copper, TiN and AuAl₂, and in an earlier test by 38 in VN."}, "notes": ["The spectrum is that of independent particles, without local fields or spin–orbit coupling. The free electrons' damping isn't calculated, but taken as 0.1 eV. The transitions between bands are smeared by 0.1 eV, and their lifetimes, which would smooth peaks and dips, are left out.", "A reflectance is a flat surface's at normal incidence, and the colour is that of its mirror reflection in daylight. They and ε are means over polarisations. The film is free-standing and has that mean ε, and the sunlight is AM1.5G. The sphere is far smaller than the wavelength, and a value for a range is a mean over photon energy.", "The lowest plasmon is taken as the first energy at which ε₁ rises through zero with an ε₂ under 2, or under 5 if that zero is sharp. The strongest peak of energy loss can lie far higher. Over 8 eV ε₁ often grazes zero, so the plasmon can be many eV wide, and another zero could have counted. Its energy hasn't been tested against measurement.", "The remaining notes are on the crystal's structure and ground state.", "r²SCAN puts grey tin, the reference for Sn, about 0.1 eV per atom too far below white tin, the metal (against the real difference in Mehl et al., arXiv:2010.07168). So a metal's formation energy can be about 0.1 eV too high for each Sn atom, as our fit to measured intermetallics also finds, with a wide scatter. That changes its energy above the hull only where elemental Sn is a competing phase."], "values": {"unscreened_plasma_energy_of_free_electrons_eV": 7.23, "polarisation_of_plasmon_and_onset": "none, as they are those of the mean ε", "lowest_plasmon_eV": 14.01, "interband_onset_eV": null, "reflectance_percent": {"450 nm": 70, "550 nm": 72, "633 nm": 70, "650 nm": 70}, "permittivity_at_633_nm": {"ε1": -15, "ε2": 28}, "interband_ε2": {"0.5 eV": 76, "0.75 eV": 48, "1 eV": 34, "1.25 eV": 34, "1.5 eV": 32, "2 eV": 28, "3 eV": 13, "5 eV": 6.9}, "plasmonic_quality_−ε1/ε2_at_633_nm": 0.51, "colour_CIELAB": {"L*": 88, "a*": -2, "b*": 1, "C*": 2}, "sunlight_absorbed_by_an_opaque_piece_percent": 26, "daylight_through_a_10_nm_film_percent": 15, "width_of_hyperbolic_range_eV": 0.0, "absorption_of_a_small_sphere_in_water_um2_per_um3": {"400 to 700 nm": 11, "700 to 1350 nm": 3.3}, "mean_interband_ε2_from_800_to_2500_nm": 41}, "structure": {"cell": {"a": 4.487, "c": 4.254}, "sites": [["Y", "1a", 0, 0, 0], ["Ga", "2e", 0, 0.5, 0.5], ["Sn", "1c", 0.5, 0.5, 0]], "relaxed_in": "r²SCAN", "starting_structure": "a calculated one from the Alexandria database"}, "ground_state": {"method": "r²SCAN", "program": "dft", "energy_above_hull_meV_per_atom": 97, "magnetic_order": "none"}, "notes_on_the_results": {"notes": ["With the transitions between bands, the lowest plasmon lies at 14.01 eV, where the mean ε₁ rises through zero and ε₂, with the free electrons' part, is 0.18.", "The mean ε₂ of the transitions between bands is already over 1 at 0.3 eV, the lowest energy that is looked at, so no onset is given. A clear window, in which it stays under 1 just above the plasmon, is looked for only where the plasmon lies under 5 eV.", "At 633 nm, depending on the polarisation, it reflects 71% across c and 67% along c, a contrast of 3 points by the unrounded values.", "The absorption of a small sphere of it in water has no strong, clear peak between 0.5 and 5 eV, but rises to 76 μm² per μm³ by 5 eV. The sphere's plasmon needs ε₁ near −3.5 and a small ε₂."]}, "run_times": {"this_property": ["r²SCAN single point with independent-particle optics (4 atoms, 686 k-points, 56 bands, k·p interpolation between the k-points): 37 s on 4 vCPUs (AMD EPYC)."]}}